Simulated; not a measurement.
{"formula": "KZn4(BO3)3", "space_group": "P2/c", "property": "relaxed structure and ground state", "method": {"name": "r²SCANh", "program": "dft", "in_general": "The crystal is relaxed with density functional theory in a plane-wave PAW code, using r²SCANh, a hybrid of r²SCAN with a tenth of exact exchange, with spin. DFT starts from a learned potential's guess (PET-MAD or PET-OMat) where that lies near the starting structure, and from the starting structure too where the guess goes far. A few collinear magnetic orders are tried wherever a moment survives, and the relaxation keeps the starting symmetry unless such an order lowers it. All this is at 0 K, for perfectly ordered crystals, without zero-point energy, spin–orbit coupling, a Hubbard U or long-range dispersion forces. Here r²SCAN relaxes each crystal first and searches its magnetic orders. r²SCANh then relaxes it again on a coarser k-mesh, and its energy is corrected to the usual mesh by the change that r²SCAN shows between the two. That leaves an error of about 2 meV per atom in an insulator, and up to 20 in a metal. Where both functionals give a crystal no moments and a gap of over 0.15 eV, and r²SCAN shows that the coarser mesh displaces its structure, that is corrected in the same way."}, "values": {"volume_Å3_per_atom": 12.6, "density_g_per_cm3": 3.7, "formation_energy_eV_per_atom": -2.159, "band_gap_eV": 4.39, "least_direct_gap_eV": 4.41, "magnetic_order": "none"}, "structure": {"cell": {"a": 6.881, "b": 4.982, "c": 12.512, "beta": 92.88}, "sites": [["K", "2e", 0, 0.1967, 0.25], ["Zn", "4g", 0.2084, 0.3368, 0.5603], ["Zn", "4g", 0.4884, 0.1516, 0.1234], ["B", "2f", 0.5, 0.6558, 0.25], ["B", "4g", 0.1873, 0.151, 0.9507], ["O", "2f", 0.5, 0.3795, 0.25], ["O", "4g", 0.0393, 0.2497, 0.889], ["O", "4g", 0.2583, 0.1085, 0.4343], ["O", "4g", 0.2746, 0.2945, 0.035], ["O", "4g", 0.4075, 0.2066, 0.6675]], "relaxed_in": "r²SCANh", "starting_structure": "a measured one from the Crystallography Open Database", "before_relaxation": {"space_group": "P2/c", "cell": {"a": 6.882, "b": 4.994, "c": 12.575, "beta": 92.95}, "sites": [["K", "2e", 0, 0.2044, 0.25], ["Zn", "4g", 0.2083, 0.3351, 0.5602], ["Zn", "4g", 0.4894, 0.1532, 0.1239], ["B", "2f", 0.5, 0.6592, 0.25], ["B", "4g", 0.1901, 0.1554, 0.9513], ["O", "2f", 0.5, 0.3815, 0.25], ["O", "4g", 0.0417, 0.2567, 0.8897], ["O", "4g", 0.2575, 0.1056, 0.4347], ["O", "4g", 0.2755, 0.2961, 0.035], ["O", "4g", 0.4067, 0.204, 0.668]]}}, "measured": ["Measured at an unlisted temperature: a = 6.882 Å, b = 4.994 Å, c = 12.575 Å and β = 92.95° (Chen et al., Solid State Sciences, 2004; COD 1510922). The relaxed volume is 0.8% smaller. In the measured cell, the relaxed fractional coordinates put every atom within 0.04 Å of its measured place."], "notes_on_the_results": {"notes": ["Relaxed KZn₄(BO₃)₃: space group P2/c, 34 atoms in the primitive cell, 12.60 Å³ per atom, 3.70 g/cm³", "Neighbours: K has 12 O (4 at 2.83 to 2.87 and 8 at 3.26 to 3.64 Å) [2 more O at 4.25 Å]. Zn1 and Zn2 have 4 O at 1.90 to 1.99 Å [ZnO₄ tetrahedron, angles 102 to 120°]. B1 and B2 have 3 O at 1.34 to 1.40 Å. O1 has 1 B at 1.38 Å, 2 Zn at 1.95 Å and 2 K at 3.56 Å. O2 has 1 B at 1.34 Å, 1 Zn at 1.90 Å (B–O–Zn 124°) and 2 K at 2.83 and 3.26 Å. O3 has 1 B at 1.40 Å, 2 Zn at 1.93 and 1.99 Å and 1 K at 2.87 Å. O4 has 1 B at 1.39 Å, 2 Zn at 1.92 and 1.93 Å and 1 K at 3.40 Å. O5 has 1 B at 1.37 Å and 2 Zn at 1.96 and 1.98 Å. The shortest Zn–Zn distance is 3.16 Å, K–B 3.26 Å and K–Zn 3.67 Å.", "Formation energy: −2.159 eV per atom, from bcc K (space group Im-3m), hcp Zn (space group P6_3/mmc), α-rhombohedral B (space group R-3m) and O₂ molecules.", "Magnetism: no moments.", "r²SCAN had relaxed the crystal to 12.64 Å³ per atom.", "Band gap (r²SCANh): 4.39 eV, indirect, from the zone-boundary point k = (0.5, 0.5, −0.5) to Γ. The least direct gap is 4.41 eV, at Γ. On this structure r²SCAN's gap is 3.44 eV, and its least direct gap is 3.46 eV. Here k is in the reciprocal axes of the conventional cell."]}, "run_times": {"this_calculation": ["The learned potential PET-MAD, first guess at the structure, which DFT may not use (34 atoms): 19 s on 4 vCPUs (Intel Xeon).", "r²SCAN single point, 3 runs (34 atoms): from 8 s (24 k-points, spin-polarised) to 9 s (96 k-points) on 16 vCPUs (AMD EPYC), summing to 26 s.", "r²SCAN single point (34 atoms, 8 k-points): 6 s on 4 vCPUs (AMD EPYC).", "r²SCAN relaxation (34 atoms, 24 k-points, 5 steps): 7 s on 16 vCPUs (AMD EPYC).", "r²SCANh relaxation (34 atoms, 8 k-points, 5 steps): 34 s on 16 vCPUs (AMD EPYC).", "r²SCAN single point with band energies, 2 runs (34 atoms, 24 k-points): 5 s (bands at 11 k-points) and 12 s (bands at 77 k-points) on 16 vCPUs (AMD EPYC).", "r²SCANh single point with band energies (34 atoms, 18 k-points, bands at 1 k-point): 22 s on 16 vCPUs (AMD EPYC).", "Together these used 30 vCPU-minutes."]}}